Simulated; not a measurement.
{"formula": "Ba2TiS4", "space_group": "Pnma", "property": "point defect", "of": {"defect": "Nb on Ti's site"}, "method": {"name": "HSE06 supercell at one k-point, with the atoms held where r²SCAN+rVV10 left them after a search in PBEsol, and corrected for its size", "program": "VASP 6.6.1, with our DFT code for the band gap and the permittivities, and pydefect 0.10.1 for the correction"}, "notes": ["Charges from +1 to −1 were calculated, in a supercell of 56 atoms whose images lie 11.4 Å apart. There, at one mean-value k-point, away from Γ, VASP relaxed eleven defect structures with PBEsol, and then, with r²SCAN+rVV10, the best at each charge that the defect held. A relaxation stops, often at its first step in the second functional, once it is predicted to gain under 4 meV more in the first or 8 meV in the second, and that gain is counted. One that runs out of steps may have up to 50 meV left. The size correction (after Kumagai and Oba) uses a static permittivity of 12 to 20 by axis.", "VASP then ran HSE06 on four of the defect's structures and on the perfect cell, with the atoms held. Those are the states that were stable in r²SCAN or might become so, with any other spin that lay lowest in PBEsol but that neither of the two could hold, and the hybrid hasn't tested any other charge. The valence-band top is the perfect cell's highest level, moved by r²SCAN's step from its k-point to the true top, and the gap of 3.0 eV is HSE06's by our DFT code.", "Where Nb has a partly filled d or f shell, its levels are less sure, since its structures and spins come from semilocal functionals, and a hybrid too can misplace such a shell.", "Only the nearest neighbours are listed, so longer bonds may be left out.", "The remaining notes are on the crystal's structure and ground state.", "The gap in r²SCAN+rVV10 is typically 20 to 30% too narrow, by our tests."], "caution": "Some of these results are doubtful; see the notes after them.", "values": {"host_band_gap_eV": 2.96, "stable_charges": [1, 0], "further_charges_may_be_stable": true, "transition_levels": [{"charges": "+1/0", "above_valence_band_eV": 2.37, "below_conduction_band_eV": 0.59}]}, "structure": {"cell": {"a": 9.083, "b": 6.815, "c": 12.329}, "sites": [["Ba", "4c", 0.0246, 0.25, 0.1734], ["Ba", "4c", 0.367, 0.25, 0.9168], ["Ti", "4c", 0.2721, 0.25, 0.5737], ["S", "4c", 0.0187, 0.25, 0.9067], ["S", "4c", 0.1927, 0.25, 0.4009], ["S", "8d", 0.1672, 0.5096, 0.6503]], "relaxed_in": "r²SCAN+rVV10", "starting_structure": "a measured one from the Crystallography Open Database"}, "ground_state": {"method": "r²SCAN+rVV10", "program": "our DFT code", "energy_above_hull_meV_per_atom": 0, "magnetic_order": "none"}, "notes_on_the_results": {"notes": ["As the Fermi level rises through the gap, the defect's charge goes from +1 to 0. (+1/0) lies 2.37 eV above the valence-band top and 0.59 eV below the conduction-band bottom. No negative state was found to be stable in the gap (but no starting structure put a second electron into the first one's distortion).", "Counting from the valence-band top, the study from r²SCAN+rVV10's energies, in the same gap, has (+1/0) at 2.23 eV. That study's energy at a charge of 0 isn't plain r²SCAN's, whose self-interaction tends to spread a carrier. The trapped electron's energy is taken from its orbital, as calculated in the same structure without that carrier.", "At a charge of +1, it has 4 S at 2.25 to 2.28 Å, where Ti had 4 S at 2.22 to 2.25 Å. At a charge of 0, with one unpaired electron and 89% of the atoms' spin on one Nb, it has 4 S at 2.30 to 2.32 Å, where Ti had 4 S at 2.22 to 2.25 Å.", "With self-interaction taken out, the study in r²SCAN traps an electron 0.73 eV from the conduction-band bottom, at a charge of 0. Methods can differ by half an eV or more on such a carrier, even on one structure.", "HSE06 often makes so wide a gap too narrow, by a few tenths of an eV or, in the widest, by over 2 eV, so levels may lie further from one edge or both than is given, and one just inside the true gap may be missed.", "The remaining notes are on the crystal's structure and ground state.", "Learned potentials relaxed some other structures of this formula and put them higher, and DFT didn't calculate them, so one may still be lower."], "on_the_method": {"known_error": "Twenty donors' levels were 0.13 eV from measured ones on average, but the eight deeper than 0.1 eV were 0.3 off and the worst 1.2."}}, "run_times": {"this_property": ["Our DFT code, r²SCAN single point (28 atoms, 18 k-points): 20 s on 4 vCPUs (AMD EPYC).", "Our DFT code, r²SCAN single point (28 atoms, 48 k-points): 13 s on 16 vCPUs (AMD EPYC).", "Our DFT code, r²SCAN single point with band energies, 2 runs (28 atoms, 18 k-points): 13 s (bands at 19 k-points) and 23 s (bands at 44 k-points) on 16 vCPUs (AMD EPYC).", "Our DFT code, HSE06 single point with band energies (28 atoms, 18 k-points, bands at 1 k-point): 3.7 min on 32 vCPUs (AMD EPYC).", "Our DFT code, r²SCAN single point with band energies (28 atoms, 32 k-points, bands at 4 k-points): 14 s on 16 vCPUs (AMD EPYC).", "Our DFT code, r²SCAN DFPT Γ-point phonons, permittivity and Born charges with their ground state (28 atoms, 24 k-points, further k-points of its own for the field's response): 1.8 min on 16 vCPUs (AMD EPYC).", "pydefect, finite-size charge corrections, 19 runs: 2 to 4 s each on 4 vCPUs, summing to 43 s.", "Its runs, timed or not, include those on the perfect crystal, and the semilocal search for the defect's structures."]}}